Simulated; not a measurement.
{"formula": "LuRuB2", "space_group": "Pnma", "property": "orbital make-up of the electronic states", "method": {"name": "r²SCAN, with Löwdin's projections of the states", "program": "our DFT code", "known_error": "In our tests on 61 crystals, our DFT code and VASP agreed within 0.05 eV on a centre and 1 point on a share nine times in ten, but another choice of orbitals often changes a share by 10 to 60% of itself, and typically moves a centre by 0.1 eV, or by 0.3 for an early metal's d and 0.7 for a metal's p."}, "notes": ["Our DFT code projects the states on free atoms' orbitals, made orthogonal by Löwdin's method, and our own script averages over energy, so counts and shares are approximate.", "A shell's centre is the mean energy of the middle 80% of its filled states, over all its element's atoms, and its marks are the means around their 10% and 90% points. Its count includes its share of the bonds, so a formally empty shell has one too.", "Energies are from the Fermi level, and states are counted down to −12 eV, or −17 for Lu 5d and B 2p. A shell may have gaps between its marks, so its centre is a mean and needn't be a level. Weight in a distant band can pull a mark far out, and the centre too.", "Densities of states are of both spins, and are converged to about 5%, except beside narrow peaks and in dips. Those at the Fermi level are averaged over about 0.1 eV, so beside a steep edge they take in its tail.", "The rest of the states lies in shells that aren't named, such as most elements' outer s, or in no orbital, as between the atoms. Most metals' empty p shells aren't projected on, so their neighbours' counts and shares take in part of that weight.", "The d shell of Lu is wide enough to take in part of the neighbours' states, so its weight in the filled states and at the Fermi level can be too high.", "r²SCAN puts Lu's filled 4f levels too high, so their centre is too shallow.", "These states are calculated without spin–orbit coupling, which would split Lu 4f."], "values": {"filled_shells": {"Lu 5d": {"electrons_per_atom": 2.1, "centre_eV": -3.1, "lower_mark_eV": -8.4, "upper_mark_eV": -0.6}, "Lu 4f": {"electrons_per_atom": 14.0, "centre_eV": -4.12, "lower_mark_eV": -4.2, "upper_mark_eV": -4.0}, "Ru 4d": {"electrons_per_atom": 7.1, "centre_eV": -2.98, "lower_mark_eV": -6.0, "upper_mark_eV": -0.8}, "B 2p": {"electrons_per_atom": 2.5, "centre_eV": -4.17, "lower_mark_eV": -8.4, "upper_mark_eV": -1.1}}, "states_at_the_fermi_level_per_eV_per_atom": 0.58, "mean_states_per_eV_per_atom_in_ranges_from_the_fermi_level": {"−1.5 to 0 eV": 0.49, "−0.3 to 0 eV": 0.63, "0 to 0.3 eV": 0.45, "0 to 1.5 eV": 0.24}, "shares_at_the_fermi_level_percent": {"Ru 4d": 52, "B 2p": 25, "Lu 5d": 17, "Lu 4f": 1, "the rest": 6}, "states_at_the_fermi_level_per_eV_per_atom_of_its_element": {"Lu 5d": 0.38, "Lu 4f": 0.016, "Ru 4d": 1.19, "B 2p": 0.29}}, "structure": {"cell": {"a": 5.788, "b": 5.237, "c": 6.26}, "sites": [["Lu", "4c", 0.0107, 0.25, 0.1665], ["Ru", "4c", 0.1806, 0.25, 0.6808], ["B", "8d", 0.1363, 0.583, 0.4633]], "relaxed_in": "r²SCAN", "starting_structure": "a measured one from the Crystallography Open Database"}, "ground_state": {"method": "r²SCAN", "program": "our DFT code", "energy_above_hull_meV_per_atom": 0, "magnetic_order": "none"}, "notes_on_the_results": {"notes": ["Within 1.5 eV of the Fermi level the density of states, per eV and atom and averaged over about 0.1 eV, is highest (0.73) at −1.00 eV. Within 1.5 eV of the Fermi level it is lowest (0.045) at +0.85 eV."]}, "run_times": {"this_property": ["Our DFT code, r²SCAN single point with density of states (16 atoms, 252 k-points, 1,716-point k-mesh for the density of states): 48 s on 16 vCPUs (AMD EPYC)."]}}